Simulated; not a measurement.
{"formula": "Nd4PdO7", "space_group": "P-1", "property": "Bader charges", "method": {"name": "r²SCAN, with Bader's analysis of the density", "program": "our DFT code", "known_error": "In our tests on ten compounds of lanthanides with 4f in the core, our DFT code's charge on the lanthanide was 0.03 to 0.08 e higher than VASP's, and no other element's differed by more."}, "notes": ["Sites are numbered by element in the order of the structure's list, and are given only where an element's atoms differ by 0.05 e or more.", "A Bader charge is not an oxidation state: in a salt it's usually smaller, and in an alloy it also counts how the atoms share the space.", "Our own script averages the atoms' charges, and gives any maximum of the density on a bond between two like atoms of a non-metal or metalloid to those atoms.", "The remaining notes are on the crystal's structure and ground state.", "Nd is calculated as trivalent, with its 4f electrons held in the core, so their moment and levels are left out. Its PAW file is pslibrary's, regenerated with an added f projector that was set by agreement with VASP.", "In our tests on compounds of Rh, Ir, Pd, Pt or Au with oxygen or a halogen, the gap in r²SCAN was typically 30 to 50% narrower than HSE06's, which may itself be too wide."], "values": {"mean_charges_e": {"Nd": 2.17, "Pd": 0.72, "O": -1.34}, "charges_of_unlike_sites_e": {"Nd1": 2.19, "Nd2": 2.19, "Nd3": 2.14, "Nd4": 2.15, "O1": -1.16, "O2": -1.42, "O3": -1.43, "O4": -1.28, "O5": -1.28, "O6": -1.41, "O7": -1.42}, "mean_basin_volumes_Å3": {"Nd": 16.5, "Pd": 17.3, "O": 13.9}}, "structure": {"cell": {"a": 6.978, "b": 7.308, "c": 7.952, "alpha": 69.51, "beta": 71.87, "gamma": 84.02}, "sites": [["Nd", "2i", 0.2098, 0.6052, 0.2688], ["Nd", "2i", 0.2073, 0.6284, 0.7853], ["Nd", "2i", 0.3323, 0.172, 0.6218], ["Nd", "2i", 0.3625, 0.142, 0.1447], ["Pd", "1a", 0, 0, 0], ["Pd", "1b", 0, 0, 0.5], ["O", "2i", 0.0499, 0.9355, 0.2576], ["O", "2i", 0.1529, 0.4163, 0.0958], ["O", "2i", 0.1553, 0.4599, 0.5998], ["O", "2i", 0.2603, 0.8603, 0.9187], ["O", "2i", 0.2925, 0.9268, 0.4925], ["O", "2i", 0.4392, 0.3399, 0.2982], ["O", "2i", 0.4917, 0.2111, 0.8241]], "relaxed_in": "r²SCAN", "starting_structure": "a calculated one from the Materials Project"}, "ground_state": {"method": "r²SCAN", "program": "our DFT code", "energy_above_hull_meV_per_atom": 4, "magnetic_order_without_4f_moments": "none"}, "run_times": {"this_property": ["Our DFT code, r²SCAN single point with Bader charges (24 atoms, 112 k-points): 30 s on 16 vCPUs (AMD EPYC)."]}}